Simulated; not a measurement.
{"formula": "NdAsO4", "space_group": "P2_1/c", "property": "electronic permittivity and Born charges", "method": {"name": "HSE06 perturbation theory, with the ions held, on the structure from r²SCAN", "program": "our DFT code", "known_error": "In our tests of HSE06 on 19 crystals without moments, the electronic permittivity was typically 2% from the measured one, and at worst 35% too low, but no tested crystal had 4f in the core."}, "notes": ["The indices and the reflectance, at normal incidence, hold well below the gap and above the vibrations, and the polarisability is by Clausius and Mossotti's relation. A single permittivity is a mean over directions, and the single index and the reflectance follow from the mean electronic permittivity. The principal indices are listed lowest first, and the birefringence is their spread.", "Tensors have x along a and y in the plane of a and b, and a Born tensor is that of the atom at its site's listed position, with a row for each direction of the field. An element's sites are numbered in the structure's order.", "The structure's stability wasn't tested in HSE06.", "The remaining notes are on the crystal's structure and ground state.", "A real form can lie above another if it is made at high pressure or temperature. DFT can also misrank two forms, as r²SCAN puts rutile above anatase, and hcp Co above bcc.", "Nd is calculated as trivalent, with its 4f electrons held in the core, so their moment and levels are left out. Its PAW file is pslibrary's, regenerated with an added f projector that was set by agreement with VASP.", "The gap in r²SCAN is usually too narrow, but the 4f levels that are left out, above all Pr's and Tb's, can really lie inside a wide gap, and make the real one narrower still."], "caution": "Some of these results are doubtful; see the notes after them.", "structure": {"cell": {"a": 6.692, "b": 7.127, "c": 8.307, "beta": 126.28}, "sites": [["Nd", "4e", 0.1849, 0.1519, 0.2811], ["As", "4e", 0.3106, 0.6619, 0.1975], ["O", "4e", 0.1075, 0.6573, 0.6084], ["O", "4e", 0.1731, 0.0038, 0.7463], ["O", "4e", 0.3483, 0.6064, 0.0191], ["O", "4e", 0.3931, 0.212, 0.1154]], "relaxed_in": "r²SCAN", "starting_structure": "a calculated one from the Materials Project"}, "values": {"electronic_permittivity": 3.41, "refractive_index": 1.85, "principal_refractive_indices": [1.824, 1.827, 1.891], "birefringence": 0.067, "reflectance_below_the_gap": 0.089, "electronic_polarisability_Å3_per_formula_unit": 8.5, "electronic_permittivity_tensor": [[3.58, 0, 0.01], [0, 3.33, 0], [0.01, 0, 3.34]], "born_charges_e": [{"site": "Nd", "mean": 4.14, "tensor": [[4.11, 0.33, -0.05], [-0.01, 4.15, -0.06], [-0.07, -0.16, 4.14]]}, {"site": "As", "mean": 3.53, "tensor": [[3.95, -0.06, -0.04], [-0.05, 3.37, 0.14], [-0.01, 0.07, 3.28]]}, {"site": "O1", "mean": -1.95, "tensor": [[-1.72, -0.38, -0.14], [-0.43, -2.23, -0.06], [-0.1, 0.02, -1.91]]}, {"site": "O2", "mean": -1.92, "tensor": [[-2.21, 0.27, 0.07], [0.37, -2.4, -0.15], [0.09, -0.27, -1.16]]}, {"site": "O3", "mean": -1.92, "tensor": [[-2.1, 0.23, 0.26], [0.19, -1.58, -0.53], [0.31, -0.42, -2.08]]}, {"site": "O4", "mean": -1.87, "tensor": [[-2.03, 0.01, -0.1], [0.04, -1.31, 0.49], [-0.21, 0.49, -2.27]]}]}, "ground_state": {"method": "r²SCAN", "program": "our DFT code", "energy_above_hull_meV_per_atom": 9, "magnetic_order_without_4f_moments": "none"}, "notes_on_the_results": {"notes": ["The field's k-mesh was a little too coarse. So HSE06's response is corrected by two thirds of the change that r²SCAN shows from that mesh to a converged one, since HSE06's electronic permittivity changed by about that share in our tests. Uncorrected, the mean electronic permittivity is 3.39.", "The remaining notes are on the crystal's structure and ground state.", "The crystal lies 9 meV per atom above another structure of this formula, one from the Materials Project in space group I4_1/a."]}, "run_times": {"this_property": ["Our DFT code, HSE06 single point (24 atoms, 8 k-points): 70 s on 16 vCPUs (Intel Xeon).", "Our DFT code, HSE06 DFPT permittivity and Born charges with their ground state (24 atoms, 8 k-points): 9.9 min on 16 vCPUs (Intel Xeon).", "Our DFT code, r²SCAN DFPT permittivity and Born charges with their ground state (24 atoms, 8 k-points): 83 s on 16 vCPUs (Intel Xeon).", "Our DFT code, r²SCAN DFPT permittivity and Born charges with their ground state (24 atoms, 36 k-points, 4×4×4 k-mesh for the field's response in a reduced basis): 19 min on 4 vCPUs (Intel Xeon Platinum 8259CL).", "Together these used 4.6 vCPU-hours."]}}